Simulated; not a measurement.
{"formula": "La4GeSe2S", "space_group": "Imma", "property": "optical response and colour of a metal", "method": {"name": "r²SCAN+rVV10", "program": "dft", "known_error": "In our tests on 21 metals, its reflectance near 633 nm missed the measured one by 4 percentage points in the median, but by 19 to 28 in copper, TiN and AuAl₂, and in an earlier test by 38 in VN."}, "notes": ["The spectrum is that of independent particles, without local fields or spin–orbit coupling. The free electrons' damping isn't calculated, but taken as 0.1 eV. The transitions between bands are smeared by 0.1 eV, and their lifetimes, which would smooth peaks and dips, are left out.", "A reflectance is a flat surface's at normal incidence, and the colour is that of its mirror reflection in daylight. They and ε are means over polarisations. The film is free-standing and has that mean ε, and the sunlight is AM1.5G. The sphere is far smaller than the wavelength, and a value for a range is a mean over photon energy.", "r²SCAN+rVV10 misplaces the f levels of La, so the transitions from or to them are unreliable.", "The lowest plasmon is taken as the first energy at which ε₁ rises through zero with an ε₂ under 2, or under 5 if that zero is sharp. The strongest peak of energy loss can lie far higher. Over 8 eV ε₁ often grazes zero, so the plasmon can be many eV wide, and another zero could have counted. Its energy hasn't been tested against measurement."], "values": {"unscreened_plasma_energy_of_free_electrons_eV": 3.68, "least_unscreened_plasma_energy_over_polarisations_eV": 3.62, "polarisation_of_plasmon_and_onset": "none, as they are those of the mean ε", "lowest_plasmon_eV": 11.84, "interband_onset_eV": null, "reflectance_percent": {"450 nm": 25, "550 nm": 26, "633 nm": 29, "650 nm": 30}, "permittivity_at_633_nm": {"ε1": 3.1, "ε2": 6.6}, "interband_ε2": {"0.5 eV": 11, "0.75 eV": 4.7, "1 eV": 2.5, "1.25 eV": 2.9, "1.5 eV": 4.8, "2 eV": 6.3, "3 eV": 5.3, "5 eV": 6.7}, "colour_CIELAB": {"L*": 59, "a*": 1, "b*": 3, "C*": 3}, "sunlight_absorbed_by_an_opaque_piece_percent": 61, "daylight_through_a_10_nm_film_percent": 56, "width_of_hyperbolic_range_eV": 0.0, "absorption_of_a_small_sphere_in_water_um2_per_um3": {"400 to 700 nm": 18, "700 to 1350 nm": 17}, "mean_interband_ε2_from_800_to_2500_nm": 4.4}, "structure": {"cell": {"a": 8.592, "b": 8.62, "c": 12.167}, "sites": [["La", "8h", 0, 0.0073, 0.7542], ["La", "8i", 0.2441, 0.25, 0.9967], ["Ge", "4a", 0, 0, 0], ["Se", "4b", 0, 0, 0.5], ["Se", "4c", 0.25, 0.25, 0.25], ["S", "4d", 0.25, 0.25, 0.75]], "relaxed_in": "r²SCAN+rVV10", "starting_structure": "a calculated one from the Alexandria database"}, "ground_state": {"method": "r²SCAN+rVV10", "program": "dft", "energy_above_hull_meV_per_atom": 9, "magnetic_order": "none"}, "notes_on_the_results": {"notes": ["The free electrons' plasma energy is 3.68 eV (3.7 along a, 3.6 along b and 3.7 along c). The mean ε₁ first rises through zero at 1.29 eV, but with an ε₂ of 3.7 that is too damped to count as a plasmon. With such a loss a zero counts only if its width is under a fifth of its energy, and this one's width is 0.35 eV. The lowest zero that is sharp, or has little loss, is the plasmon at 11.84 eV. By axis, the lowest plasmons are: 1.25 eV along a, none under 8 eV (a zero at 1.33 eV is too damped) along b and none under 8 eV (a zero at 1.30 eV is too damped) along c.", "Up to 8 eV, the mean ε₂ of the transitions between bands has local peaks of 6.6 at 1.9 eV and 9.2 at 5.5 eV. It is already over 1 at 0.3 eV, the lowest energy that is looked at, so no onset is given. A clear window, in which it stays under 1 just above the plasmon, is looked for only where the plasmon lies under 5 eV.", "Between 0.5 and 5 eV, a small sphere of it in water absorbs with its most prominent peak at 1.14 eV, where its cross-section for each volume is 38 μm² per μm³ and ε is −3.2 + 2.3i for the polarisation that absorbs most. The sphere's plasmon needs ε₁ near −3.5 and a small ε₂.", "From 6.80 eV to 7.25 eV, ε₁ is negative for one polarisation and positive for another, and that is the widest of several such stretches. But to count as hyperbolic it has to be larger in size than ε₂ in both, and no such range is 0.05 eV wide. Within that stretch it comes nearest at 7.13 eV, where ε is 0.23 + 6.7i along a, −0.19 + 6.7i along b and −0.23 + 7.0i along c."]}, "run_times": {"this_property": ["r²SCAN+rVV10 single point with independent-particle optics (16 atoms, 5×5×5 k-mesh, 316 bands, k·p interpolation between the k-points): 98 s on 16 vCPUs (AMD EPYC)."]}}